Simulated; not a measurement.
{"formula": "Sr2LaCu4O8", "space_group": "Cmmm", "property": "Bader charges", "method": {"name": "r²SCAN, with Bader's analysis of the density", "program": "our DFT code", "known_error": "In our tests on over 100 crystals, our DFT code's and VASP's mean charges of an element differed by 0.01 e in the median, and by about 0.3 e at most, in perchlorates, where our DFT code's match a calculation with all the electrons."}, "notes": ["Sites are numbered by element in the order of the structure's list, and are given only where an element's atoms differ by 0.05 e or more.", "A Bader charge is not an oxidation state: in a salt it's usually smaller, and in an alloy it also counts how the atoms share the space.", "Our own script averages the atoms' charges, and gives any maximum of the density on a bond between two like atoms of a non-metal or metalloid to those atoms.", "Electrons between the atoms, as in an electride, count as an atom's unless the density has a maximum there.", "The remaining notes are on the crystal's structure and ground state.", "Without a U, r²SCAN can turn an insulating oxide or halide with moments into a metal.", "r²SCAN can give a metal moments that are too large, or that the real one lacks, and can choose the wrong order."], "values": {"mean_charges_e": {"Sr": 1.63, "La": 2.09, "Cu": 1.11, "O": -1.22}, "charges_of_unlike_sites_e": {"O1": -1.26, "O2": -1.26, "O3": -1.11, "O4": -1.26}, "mean_basin_volumes_Å3": {"Sr": 16.9, "La": 16.9, "Cu": 11.2, "O": 12.8}}, "structure": {"cell": {"a": 3.866, "b": 26.844, "c": 3.809}, "sites": [["Sr", "4i", 0, 0.1363, 0], ["La", "2a", 0, 0, 0], ["Cu", "4j", 0, 0.2866, 0.5], ["Cu", "4j", 0, 0.4324, 0.5], ["O", "4i", 0, 0.4403, 0], ["O", "4j", 0, 0.0605, 0.5], ["O", "4j", 0, 0.2167, 0.5], ["O", "4j", 0, 0.3538, 0.5]], "relaxed_in": "r²SCAN", "starting_structure": "a calculated one, made by putting other elements into a structure from the Materials Project or the Crystallography Open Database and relaxing it with the learned potential PET-OMat"}, "ground_state": {"method": "r²SCAN", "program": "our DFT code", "energy_above_hull_meV_per_atom": 23, "magnetic_order": "antiferromagnetic"}, "run_times": {"this_property": ["Our DFT code, r²SCAN single point with Bader charges (30 atoms, 242 k-points, spin-polarised): 1.8 min on 16 vCPUs (AMD EPYC)."]}}